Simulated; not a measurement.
{"formula": "LuPdAl", "space_group": "P-62m", "property": "relaxed structure and formation energy", "method": {"name": "r²SCAN", "program": "dft", "known_error": "On alloys and other crystals with few anions or none in our tests, it missed measured formation enthalpies by 0.05 eV per atom and volumes by 1.5% on average. Its competing phases and elements may have used one too. Put on one zero, their energies agreed within 0.13 meV per atom in nine of ten, but about one magnetic run in fifty ended in another state."}, "notes": ["A learned potential took the relaxation's first steps, and DFT finished it. No distortion of lower symmetry was looked for, except any that an order of spins or orbitals brings, so the crystal may be unstable against one.", "The hull is built from a list of measured and predicted phases of these elements, in the same method. Most of those were relaxed by a learned potential and then loosely by DFT, which in a few left the potential's cell as it was.", "In our tests the cohesive energies of 22 transition metals missed by 0.4 eV per atom on average, and a compound carries its elements' errors in proportion.", "The states at the Fermi level are averaged over about 0.1 eV.", "A label such as Pd1 counts that element's sites, in the structure's order.", "The formation energy is relative to hcp Lu (ferromagnetic in r²SCAN, unlike the real metal; the moments lower it by about 25 meV per atom), fcc Pd (ferromagnetic in r²SCAN, unlike the real metal; the moments lower it by about 10 meV per atom) and fcc Al."], "values": {"formation_energy_eV_per_atom": -0.898, "energy_above_hull_meV_per_atom": 16, "cohesive_energy_eV_per_atom": 4.91, "band_gap_eV": 0.0, "states_at_fermi_level_per_eV_per_atom": 0.57, "unenhanced_sommerfeld_coefficient_mJ_per_K2_per_mol_of_atoms": 1.35, "density_g_per_cm3": 9.03, "volume_Å3_per_atom": 18.9, "magnetic_order": "none", "dimensions_of_bonding": 3, "is_polar": false, "nearest_neighbours_Å": {"Pd–Al": 2.6, "Lu–Pd": 2.89}, "neighbours": {"Lu": "5 Pd (4 at 2.89 and 1 at 2.95 Å) and 6 Al (2 at 3.12 and 4 at 3.22 Å)", "Pd1": "6 Al at 2.60 Å and 3 Lu at 2.95 Å", "Pd2": "3 Al at 2.75 Å and 6 Lu at 2.89 Å", "Al": "4 Pd (2 at 2.60 and 2 at 2.75 Å), 2 Al at 2.99 Å and 6 Lu (2 at 3.12 and 4 at 3.22 Å)"}, "shortest_distances_of_other_pairs_Å": {"Lu–Lu": 3.71, "Pd–Pd": 3.89}, "lowest_mixture_of_other_formulas": [{"formula": "Lu2Pd2Al", "space_group": "Immm", "share_of_atoms": 0.556, "formation_energy_eV_per_atom": -0.897, "structure_is_by_analogy": true}, {"formula": "LuPdAl2", "space_group": "Cmcm", "share_of_atoms": 0.444, "formation_energy_eV_per_atom": -0.822, "structure_is_by_analogy": true}], "energy_above_that_mixture_meV_per_atom": -35}, "structure": {"cell": {"a": 7.106, "c": 3.89}, "sites": [["Lu", "3f", 0.4146, 0, 0], ["Pd", "1a", 0, 0, 0], ["Pd", "2d", "1/3", "2/3", 0.5], ["Al", "3g", 0.7575, 0, 0.5]], "relaxed_in": "r²SCAN", "before_relaxation": {"source": "a calculated one from the Materials Project", "space_group": "P-62m", "cell": {"a": 7.273, "c": 3.7}, "sites": [["Lu", "3f", 0.4118, 0, 0], ["Pd", "1a", 0, 0, 0], ["Pd", "2d", "1/3", "2/3", 0.5], ["Al", "3g", 0.7508, 0, 0.5]]}}, "notes_on_the_results": {"notes": ["The crystal lies 16 meV per atom above another structure of this formula, one built by analogy with a form of TmPdAl, in space group Pnma. That structure has a formation energy of −0.915 eV per atom and 18.8 Å³ per atom, and is listed with 12 atoms in its primitive cell. On its own mesh of k-points, that structure's gap is zero in r²SCAN.", "No lower state came from starting with parallel or opposed spins."]}, "run_times": {"relaxation_and_ground_state": ["r²SCAN single point, 11 runs: from 10 s (9 atoms, 324 k-points, light settings) to 49 s (18 atoms, 5×5×5 k-mesh, spin-polarised, light settings) on 4 vCPUs (AMD EPYC), summing to 3.6 min.", "r²SCAN single point, 3 runs (18 atoms, spin-polarised, light settings): from 34 s (162 k-points) to 35 s (180 k-points) on 16 vCPUs (AMD EPYC), summing to 1.7 min.", "r²SCAN relaxation (9 atoms, 250 k-points, 5 steps): 20 s on 4 vCPUs (AMD EPYC).", "r²SCAN relaxation (9 atoms, 637 k-points, 6 steps): 20 s on 16 vCPUs (AMD EPYC).", "r²SCAN single point with band energies (9 atoms, 360 k-points, bands at 144 k-points): 16 s on 16 vCPUs (AMD EPYC).", "Together these used 53 vCPU-minutes."]}}